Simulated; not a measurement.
{"formula": "Rb2PtNp3O12", "space_group": "R-3m", "property": "refractive index and optical absorption", "method": {"name": "r²SCAN by independent particles, moved to HSE06's gap, without excitons, local fields, phonons or spin–orbit coupling", "program": "dft", "known_error": "We have no test on magnets, and in our tests on 54 other crystals with direct gaps over 1.2 eV, it missed the refractive index measured below the gap by 3% on average."}, "notes": ["Spin–orbit coupling, which is left out, splits a partly filled f shell, and may change the gap and this spectrum markedly.", "The onsets share the error of HSE06's gap. We have no test on such magnets, and in our tests on four magnetic dioxides of actinides HSE06 missed the measured gap by 0.3 eV on average.", "Coordinates of k are in the reciprocal axes of the conventional cell.", "The remaining notes are on the crystal's structure and ground state.", "A partly filled 5f shell has several states in r²SCAN, and a calculation can end in one that is up to 0.1 eV per atom above the lowest, with another gap and another ranking of the magnetic orders.", "The ground state's moments on neptunium are the spins alone, without the orbital moments that spin–orbit coupling brings. The real moments on neptunium, and their order, may be quite different, or they may vanish.", "r²SCAN puts the filled 5f levels of neptunium too high and the empty ones too low, so the real gap may be much wider than r²SCAN's, as it was by 1.5 to 2 eV in our tests of three dioxides.", "With spin–orbit coupling a gap in r²SCAN is usually too narrow, so it needn't be nearer the real one than the gap without.", "r²SCAN can choose the wrong magnetic order, or give one to a crystal that really has none."], "caution": "The crystal's structure or ground state is in some doubt; see the notes after the results.", "structure": {"cell": {"a": 7.794, "c": 17.801}, "sites": [["Rb", "6c", 0, 0, 0.3677], ["Pt", "3a", 0, 0, 0], ["Np", "9d", 0.5, 0, 0.5], ["O", "18h", 0.1233, 0.8767, 0.9399], ["O", "18h", 0.1274, 0.8726, 0.1943]], "relaxed_in": "r²SCAN", "starting_structure": "a calculated one from the Alexandria database"}, "values": {"refractive_index_at_long_wavelengths": 2.2, "electronic_permittivity": 4.86, "refractive_index_at_589_nm": 2.34, "refractive_index_at_589_nm_by_polarisation": {"across c": 2.3, "along c": 2.4}, "birefringence_at_long_wavelengths": 0.087, "birefringence_at_589_nm": 0.101, "abbe_number": null, "onset_of_direct_absorption_at_1_per_μm_eV": 2.96, "onset_above_band_gap_eV": 0.4, "onset_of_direct_absorption_at_10_per_μm_eV": 3.58, "direct_absorption_at_589_nm_per_μm": 0, "efficiency_of_an_ideal_solar_cell_0.5_μm_thick_by_direct_absorption_percent": 4.6}, "ground_state": {"method": "r²SCAN", "program": "dft", "energy_above_hull_meV_per_atom": 34, "magnetic_order": "ferrimagnetic", "kind_of_order_is_decided_in_this_method": false}, "notes_on_the_results": {"notes": ["Every transition is moved up by 1.21 eV, which makes the least direct gap 2.57 eV, as in HSE06. That is also its band gap.", "The transition across r²SCAN's least direct gap, at the zone-boundary point k = (0, 0, 1.5), is forbidden or nearly so: its Kane energy 2|p|²/m is under 0.01 eV. The first transition at that point whose mean Kane energy is 1 eV or more lies 2.56 eV higher.", "Direct absorption that is under 1 per μm, but can still matter in a thick piece, begins at the least direct gap of 2.57 eV.", "Some polarisation reaches 1 per μm at 2.94 eV, and at 3.03 eV all of them do, a spread of 0.09 eV. By axis, it is first reached at 2.95 eV across c and 3.03 eV along c.", "Up to 10 eV, the mean ε₂, smoothed by 0.1 eV, has peaks of 5.2 at 4.2 eV, 4.7 at 5.2 eV and 5.6 at 7.1 eV.", "The mean index rises by 0.1274 from 656 to 486 nm, for an Abbe number of 10.5, which doesn't count, since the crystal absorbs at or near those wavelengths.", "Sunlight (AM1.5G) offers 5.4 mA/cm² above the band gap of 2.57 eV, of which a film 500 nm thick on a mirror, with no reflection at its front, absorbs 2.2. With only the radiative loss of a perfect absorber with that gap, a film's efficiency would be 4.6%.", "In a magnet one shift for all transitions is crude, and those within an ion's own shell, which colour many such crystals, are missing. With Np, spin–orbit coupling could lower the edge by anything from almost nothing to about 1.2 eV, and no value from this spectrum is corrected for that. If p, d or f levels of Pt and Np form a band edge, spin–orbit coupling mixes them, which can brighten a weak or forbidden transition, though not one that parity forbids, and can shrink the spread between polarisations. r²SCAN misplaces the f levels of Np, so the transitions from or to them are unreliable.", "The remaining notes are on the crystal's structure and ground state.", "The magnetic order is undecided, since the lowest states are too close to rank with confidence.", "The gap depends on the order: in r²SCAN and on the same k-points, another state, with opposed spins and no net moment, has a gap that is 0.07 eV wider."]}, "run_times": {"this_property": ["HSE06 single point with band energies, 2 runs (18 atoms, 3×3×3 k-mesh, bands at 5 k-points, spin-polarised): 4.0 to 7.5 min each on 16 vCPUs (Intel Xeon).", "PBEsol+U single point, 2 runs (18 atoms, 2×2×2 k-mesh, spin-polarised): 14 to 18 s each on 4 vCPUs (AMD EPYC).", "PBEsol+U search for the lowest filling of the orbitals (18 atoms, 2×2×2 k-mesh, spin-polarised, light settings): 26 s on 4 vCPUs (AMD EPYC).", "r²SCAN single point with independent-particle optics, 2 runs (18 atoms, 6×6×6 k-mesh, spin-polarised): 2.4 min (1 k-point for the optics, 66 empty bands) and 21 min (104 empty bands, k·p interpolation between the k-points) on 16 vCPUs (Intel Xeon).", "Together these used 9.3 vCPU-hours."]}}